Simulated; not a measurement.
{"formula": "MgV2O2(BO3)", "space_group": "Pbam", "property": "orbital make-up of the electronic states", "method": {"name": "r²SCAN+U (U = 1 eV on V), with Löwdin's projections of the states", "program": "our DFT code", "known_error": "In our tests on eleven compounds of Cr to Ni, VASP's U, which acts on other orbitals than our DFT code's, gave the d states 1 to 9 points more of the valence edge, in one made the lowest empty state another band's, and moved the d states' centre up by up to 0.4 eV and the anion's p down by up to 0.6 in the five where those were compared, while another choice of orbitals often changes a share by 10 to 60% of itself."}, "notes": ["Our DFT code projects the states on free atoms' orbitals, made orthogonal by Löwdin's method, and our own script averages over energy, so counts and shares are approximate.", "A shell's centre is the mean energy of the middle 80% of its filled states, over all its element's atoms, and its marks are the means around their 10% and 90% points. Its count includes its share of the bonds, so a formally empty shell has one too.", "What a shell has below the lowest energy that is counted, as in the 2s bands of N, O and F, is left out, so its count can be short.", "Energies are from the valence-band top, and states are counted down to −12 eV. A shell may have gaps between its marks, so its centre is a mean and needn't be a level. Weight in a distant band can pull a mark far out, and the centre too.", "The U lowers the filled states of the shell that it acts on and raises the empty ones, so these figures depend on its size.", "The shares of the highest filled and the lowest empty state are means over any states that are degenerate with them. Those within 0.3 eV can differ, since a flatter band nearby can outweigh that state.", "The rest of the states lies in shells that aren't named, such as most elements' outer s, or in no orbital, as between the atoms. Most metals' empty p shells aren't projected on, so their neighbours' counts and shares take in part of that weight.", "The remaining notes are on the crystal's structure and ground state.", "In our tests on oxides, the gap in r²SCAN with a U missed measured ones by 0.5 eV on average, and was about as often too wide as too narrow.", "r²SCAN+U can choose the wrong magnetic order, or give one to a crystal that really has none."], "caution": "The crystal's structure or ground state is in some doubt; see the notes after the results.", "structure": {"cell": {"a": 9.303, "b": 12.415, "c": 3.015}, "sites": [["Mg", "4g", 0.0019, 0.2785, 0], ["V", "2a", 0, 0, 0], ["V", "2d", 0, 0.5, 0.5], ["V", "4h", 0.2434, 0.1128, 0.5], ["B", "4h", 0.2269, 0.858, 0.5], ["O", "4g", 0.1116, 0.1436, 0], ["O", "4g", 0.1128, 0.5783, 0], ["O", "4h", 0.1249, 0.3554, 0.5], ["O", "4h", 0.1487, 0.7634, 0.5], ["O", "4h", 0.1547, 0.9556, 0.5]], "relaxed_in": "r²SCAN+U (U = 1 eV on V)", "starting_structure": "a guess, made by putting other elements into another crystal's structure, and relaxing or resizing it with learned potentials"}, "values": {"filled_shells": {"V 3d": {"electrons_per_atom": 3.3, "centre_eV": -2.22, "lower_mark_eV": -6.5, "upper_mark_eV": -0.2}, "B 2p": {"electrons_per_atom": 1.0, "centre_eV": -7.58, "lower_mark_eV": -8.5, "upper_mark_eV": -5.6}, "O 2p": {"electrons_per_atom": 5.1, "centre_eV": -5.62, "lower_mark_eV": -8.5, "upper_mark_eV": -3.9}}, "shares_within_0.3_eV_of_the_valence_band_top_percent": {"V 3d": 90, "O 2p": 9, "the rest": 1}, "shares_within_0.3_eV_of_the_conduction_band_bottom_percent": {"V 3d": 85, "O 2p": 13, "the rest": 2}, "shares_of_the_highest_filled_state_percent": {"V 3d": 88, "O 2p": 11, "the rest": 1}, "shares_of_the_lowest_empty_state_percent": {"V 3d": 86, "O 2p": 10, "the rest": 3}}, "ground_state": {"method": "r²SCAN+U", "program": "our DFT code", "energy_above_hull_meV_per_atom": 0, "magnetic_order": "antiferromagnetic"}, "notes_on_the_results": {"notes": ["The remaining notes are on the crystal's structure and ground state.", "In its magnetic order, a distortion shifts atoms by up to 0.09 Å, which is averaged out in the structure that is given.", "The electrons with a U may settle in several states, and this is the lowest that a search found in this cell."]}, "run_times": {"this_property": ["Our DFT code, r²SCAN+U single point with density of states (72 atoms, 60 k-points, 270-point k-mesh for the density of states, spin-polarised): 18 min on 16 vCPUs (AMD EPYC)."]}}